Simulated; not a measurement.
{"formula": "In2TeO6", "space_group": "P321", "property": "point defect", "of": {"defect": "F on O's site", "site": ["O", "6g", 0.1285, 0.5887, 0.2677]}, "method": {"name": "HSE06 supercell at one k-point, with the atoms held where r²SCAN left them after a search in PBEsol, and corrected for its size", "program": "VASP 6.6.1, with our DFT code for the band gap and the permittivities, and pydefect 0.10.1 for the correction"}, "notes": ["Only the nearest neighbours are listed, so longer bonds may be left out.", "The remaining notes are on the crystal's structure and ground state.", "The gap of an oxide of Zn, Cd, In or tetravalent Sn in r²SCAN is often half the real one."], "caution": "Some of these results are doubtful; see the notes after them.", "structure": {"cell": {"a": 8.923, "c": 4.845}, "sites": [["In", "3e", 0.3698, 0, 0], ["In", "3f", 0.7065, 0, 0.5], ["Te", "1a", 0, 0, 0], ["Te", "2d", "1/3", "2/3", 0.4913], ["O", "6g", 0.0864, 0.2059, 0.2194], ["O", "6g", 0.1285, 0.5887, 0.2677], ["O", "6g", 0.2206, 0.46, 0.7148]], "relaxed_in": "r²SCAN", "starting_structure": "a calculated one from the Materials Project"}, "values": {"host_band_gap_eV": 3.09, "stable_charges": [1, 0], "further_charges_may_be_stable": true, "transition_levels": [{"charges": "+1/0", "above_valence_band_eV": 3.06, "below_conduction_band_eV": 0.03, "kind": "shallow donor"}]}, "ground_state": {"method": "r²SCAN", "program": "our DFT code", "energy_above_hull_meV_per_atom": 0, "magnetic_order": "none"}, "notes_on_the_results": {"notes": ["Charges from +1 to −1 were calculated, in a supercell of 81 atoms whose images lie 10.2 Å apart. There, at one mean-value k-point, away from Γ, VASP relaxed 13 defect structures with PBEsol, and then, with r²SCAN, the best at each charge that the defect held. A relaxation stops, often at its first step in the second functional, once it is predicted to gain under 4 meV more in the first or 8 meV in the second, and that gain is counted. One that runs out of steps may have up to 50 meV left. The size correction (after Kumagai and Oba) uses a static permittivity of 11.3 to 11.7 by axis. Of three sites it is on the one that is lowest at a charge of +1, by 0.02 and 0.20 eV in PBEsol. Its other charges were started only there, and on another site its levels may differ.", "VASP then ran HSE06 on two of the defect's structures and on the perfect cell, with the atoms held. Those are the states that were stable in r²SCAN or might become so, and the hybrid hasn't tested any other charge. The valence-band top is the perfect cell's highest level, moved by r²SCAN's step from its k-point to the true top, and the gap of 3.1 eV is HSE06's by our DFT code. These values leave out spin–orbit coupling, which hardly changes the ground state's gap.", "As the Fermi level rises through the gap, the defect's charge goes from +1 to 0. (+1/0) is shallow: no deeper state of its electron was found, and a hydrogen-like model with a calculated band mass of 0.24 free-electron masses binds it by roughly 0.025 eV. No negative state was found to be stable in the gap (but no starting structure put a second electron into the first one's distortion).", "Counting from the valence-band top, the study from r²SCAN's energies, in the same gap, has (+1/0) at 2.91 eV. That study's energy at a charge of 0 isn't plain r²SCAN's, whose self-interaction tends to spread a carrier. The trapped electron's energy is taken from its orbital, as calculated in the same structure without that carrier. Not all of that study's levels are settled.", "At a charge of +1, it has 1 Te at 2.10 Å and 2 In at 2.23 to 2.34 Å, where O had 1 Te at 1.93 Å and 2 In at 2.14 to 2.21 Å.", "At a charge of −1 the extra electrons spread widely from each of the search's usual starting structures that settled in PBEsol, whose conduction band lies too low. So four distorted starting structures were relaxed again at a k-point where that band lies 1.33 eV higher. The lowest structure that kept those electrons localised was relaxed in r²SCAN at the usual k-point, and kept them there too.", "A shallow level's depth isn't the hybrid's own, since the model takes its mass and permittivity from the study in r²SCAN. HSE06 often makes so wide a gap too narrow, by a few tenths of an eV or, in the widest, by over 2 eV, so levels may lie further from one edge or both than is given, and one just inside the true gap may be missed.", "The remaining notes are on the crystal's structure and ground state.", "An estimate puts this formula's other structure higher. It rests on a stored DFT result in our DFT code's r²SCAN+rVV10, shifted by a fit to the scale of our DFT code's r²SCAN. Only the shift depends on a structure that a learned potential relaxed."], "on_the_method": {"known_error": "Twenty donors' levels were 0.13 eV from measured ones on average, but the eight deeper than 0.1 eV were 0.3 off and the worst 1.2."}}, "run_times": {"this_property": ["Our DFT code, r²SCAN single point (27 atoms, 36 k-points): 20 s on 4 vCPUs (Intel Xeon 6975P-C).", "Our DFT code, HSE06 single point with band energies (27 atoms, 36 k-points, bands at 1 k-point): 66 s on 16 vCPUs (AMD EPYC).", "Our DFT code, r²SCAN single point with band energies (27 atoms, 72 k-points, bands at 4 k-points): 27 s on 4 vCPUs (Intel Xeon 6975P-C).", "Our DFT code, r²SCAN DFPT Γ-point phonons, permittivity and Born charges with their ground state (27 atoms, 45 k-points, further k-points of its own for the field's response): 2.2 min on 16 vCPUs (AMD EPYC).", "pydefect, finite-size charge corrections, 17 runs: 2 to 5 s each on 4 vCPUs (AMD EPYC), summing to 42 s.", "Its runs, timed or not, include those on the perfect crystal, and the semilocal search for the defect's structures."]}}